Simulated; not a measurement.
{"formula": "C10H6CuN6O8", "space_group": "P-1", "property": "effective masses", "method": {"name": "r²SCAN+rVV10 without spin–orbit coupling or phonons, as the bare bands' conductivity masses, averaged over each edge's carriers at 300 K", "program": "The DFT code and BoltzTraP2 26.3.1"}, "notes": ["A carrier's mass is the harmonic mean over directions.", "The distance to the next band is the least at one k-point, among the states within 0.1 eV of the edge.", "The moments are held in their order, which a real crystal may have lost at 300 K. Another order, even of nearly the same energy, can halve or double a heavy mass.", "Values are capped at 50 mₑ. A heavier mass is only rough, and the interpolation's noise can make it far too light.", "Coordinates of k are in the reciprocal axes of the conventional cell.", "The remaining notes are on the crystal's structure and ground state.", "Without a U, the gap in r²SCAN+rVV10 of a compound with moments on an open d shell can be several times too narrow.", "r²SCAN+rVV10 can choose the wrong magnetic order, or give one to a crystal that really has none."], "caution": "Some of these results are doubtful; see the notes after them.", "values": {"electron_mass_mₑ": "over 50", "electron_masses_by_direction_mₑ": {"at 7° from [111]": "over 50", "at 13° from b": "over 50", "at 21° from [10−1]": "over 50"}, "electron_density_of_states_mass_mₑ": 18, "effective_density_of_conduction_states_at_300_K_per_cm3": 1.9e+21, "conduction_bottom_at": "zone-boundary point k = (0.5, 0, 0)", "distance_to_the_next_conduction_band_of_its_spin_eV": 0.1, "hole_mass_mₑ": "over 50", "hole_masses_by_direction_mₑ": {"along b": "over 50", "at 17° from a": "over 50", "normal to the ab plane": "over 50"}, "hole_density_of_states_mass_mₑ": 18, "effective_density_of_valence_states_at_300_K_per_cm3": 2e+21, "valence_top_at": "zone-boundary point k = (0.5, −0.5, 0)", "distance_to_the_next_valence_band_of_its_spin_eV": 0.4}, "structure": {"cell": {"a": 7.843, "b": 8.633, "c": 10.803, "alpha": 104.24, "beta": 104.03, "gamma": 106.09}, "sites": [["Cu", "2i", 0.0953, 0.1322, 0.4789], ["C", "2i", 0.2052, 0.8361, 0.4385], ["C", "2i", 0.214, 0.1232, 0.744], ["C", "2i", 0.2486, 0.5021, 0.4723], ["C", "2i", 0.3021, 0.0971, 0.9739], ["C", "2i", 0.3401, 0.758, 0.3941], ["C", "2i", 0.3468, 0.1837, 0.8863], ["C", "2i", 0.3516, 0.6468, 0.947], ["C", "2i", 0.3881, 0.7342, 0.8594], ["C", "2i", 0.4354, 0.1408, 0.0994], ["C", "2i", 0.4809, 0.6835, 0.0731], ["O", "2i", 0.0766, 0.7523, 0.4722], ["O", "2i", 0.0452, 0.5017, 0.8039], ["O", "2i", 0.0843, 0.9801, 0.7067], ["O", "2i", 0.142, 0.4225, 0.9753], ["O", "2i", 0.244, 0.9242, 0.1474], ["O", "2i", 0.2399, 0.9871, 0.4375], ["O", "2i", 0.2471, 0.2174, 0.6735], ["O", "2i", 0.4771, 0.9262, 0.7069], ["N", "2i", 0.1651, 0.5135, 0.9057], ["N", "2i", 0.246, 0.3445, 0.4288], ["N", "2i", 0.3045, 0.3317, 0.32], ["N", "2i", 0.3076, 0.5839, 0.3922], ["N", "2i", 0.3421, 0.4748, 0.2973], ["N", "2i", 0.3964, 0.04, 0.1873], ["H", "2i", 0.1679, -0.0053, 0.9426], ["H", "2i", 0.2066, 0.5556, 0.5555], ["H", "2i", 0.2817, 0.7101, 0.7651], ["H", "2i", 0.3269, 0.7582, 0.2915], ["H", "2i", 0.4458, 0.6134, 0.1396], ["H", "2i", 0.4831, 0.8402, 0.4604]], "relaxed_in": "r²SCAN+rVV10", "starting_structure": "a measured one from the Crystallography Open Database"}, "ground_state": {"method": "r²SCAN+rVV10", "program": "dft", "energy_above_hull_meV_per_atom": 438, "magnetic_order": "antiferromagnetic"}, "notes_on_the_results": {"notes": ["Electrons, whose edge lies at the zone-boundary point k = (0.5, 0, 0): 88 mₑ at 7° from [111], 150 at 13° from b and 600 at 21° from [10−1], with a harmonic mean of 150. Their density-of-states mass, with all bands and valleys, is 17.6 mₑ. At the edge's own wavevector, the next band of its spin lies 0.12 eV higher. Among the states within 0.1 eV of the edge, that vertical distance falls to about 0.10 eV.", "Holes, whose edge lies at the zone-boundary point k = (0.5, −0.5, 0): 52 mₑ along b, 490 at 17° from a and 10000 normal to the ab plane, with a harmonic mean of 140. Their density-of-states mass, with all bands and valleys, is 18.3 mₑ. At the edge's own wavevector, the next band of its spin lies 0.42 eV lower. Among the states within 0.1 eV of the edge, that vertical distance falls to about 0.40 eV.", "The gap of these bands, 1.54 eV, is well under HSE06's, 3.69, but HSE06 can overstate the gaps of such compounds, so either may be the nearer.", "The remaining notes are on the crystal's structure and ground state.", "Its volume ends 7% smaller than in the measured structure from which it began. The calculation leaves out thermal and zero-point expansion."], "on_the_method": {"known_error": "We have no test on magnets or on bands as narrow as its electrons' and holes', whose masses depend strongly on the functional, and whose real carriers often hop as small polarons."}}, "run_times": {"this_property": ["r²SCAN+rVV10 single point with band energies, 5 runs (62 atoms, 75 k-points, spin-polarised): from 93 s (bands at 1 k-point) to 6.6 min (bands at 320 k-points) on 16 vCPUs (AMD EPYC), summing to 21 min.", "BoltzTraP2, band interpolation and Boltzmann transport (62 atoms, 14 bands, 122 irreducible k-points): 4 s on 4 vCPUs (AMD EPYC).", "Together these used 5.7 vCPU-hours."]}}